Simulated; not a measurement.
{"formula": "K3AlF6", "space_group": "I4/m", "property": "relaxed structure and ground state", "method": {"name": "BEEF-vdW", "program": "VASP 6.6.1", "in_general": "The crystal is relaxed with density functional theory in VASP, a plane-wave PAW code, using BEEF-vdW, a nonlocal van der Waals functional that was trained on molecules, solids and surfaces, with spin. DFT starts from a learned potential's guess (PET-MAD or PET-OMat) where that lies near the starting structure, and from the starting structure too where the guess goes far. A few collinear magnetic orders are tried wherever a moment survives, and the relaxation keeps the starting symmetry unless such an order lowers it. All this is at 0 K, for perfectly ordered crystals, without zero-point energy, spin–orbit coupling or a Hubbard U. VASP gives the energies, forces and stresses, and our own optimiser moves the atoms and the cell, with the stress corrected for the finite cutoff.", "caveats": ["This is β-K₃AlF₆, which is stable only when hot. The form at room temperature is a far larger superstructure, with other rotations of the AlF₆ octahedra."]}, "structure": {"cell": {"a": 13.673, "c": 8.812}, "sites": [["K", "2a", 0, 0, 0], ["K", "4d", 0, 0.5, 0.25], ["K", "8h", 0.2339, 0.4123, 0], ["K", "16i", 0.1055, 0.213, 0.2271], ["Al", "2b", 0, 0, 0.5], ["Al", "8h", 0.094, 0.6975, 0], ["F", "4e", 0, 0, 0.2921], ["F", "8h", 0.0351, 0.3452, 0], ["F", "8h", 0.0491, 0.8237, 0], ["F", "8h", 0.1364, 0.5718, 0], ["F", "8h", 0.2216, 0.7446, 0], ["F", "8h", 0.3782, 0.5615, 0], ["F", "16i", 0.0951, 0.6995, 0.2108]], "relaxed_in": "BEEF-vdW", "starting_structure": "a calculated one from the Materials Project", "before_relaxation": {"space_group": "I4/m", "cell": {"a": 13.239, "c": 8.56}, "sites": [["K", "2a", 0, 0, 0], ["K", "4d", 0, 0.5, 0.25], ["K", "8h", 0.2368, 0.412, 0], ["K", "16i", 0.1064, 0.2148, 0.226], ["Al", "2b", 0, 0, 0.5], ["Al", "8h", 0.0927, 0.6957, 0], ["F", "4e", 0, 0, 0.2902], ["F", "8h", 0.0385, 0.3467, 0], ["F", "8h", 0.0479, 0.8236, 0], ["F", "8h", 0.1353, 0.5682, 0], ["F", "8h", 0.2222, 0.7432, 0], ["F", "8h", 0.3762, 0.5618, 0], ["F", "16i", 0.0942, 0.6976, 0.2126]]}}, "values": {"volume_Å3_per_atom": 16.47, "density_g_per_cm3": 2.6, "formation_energy_eV_per_atom": -3.305, "band_gap_eV": 6.5, "least_direct_gap_eV": 6.5, "magnetic_order": "none"}, "notes_on_the_results": {"notes": ["Relaxed K₃AlF₆: space group I4/m, 50 atoms in the primitive cell, 16.47 Å³ per atom, 2.60 g/cm³", "Neighbours: K1 has 6 F (4 at 2.50 and 2 at 2.57 Å) [KF₆ octahedron]. K2 has 12 F (4 at 3.04, 4 at 3.05 and 4 at 3.09 Å) [distorted KF₁₂ cuboctahedron]. K3 has 7 F at 2.56 to 2.87 Å [distorted KF₇ pentagonal bipyramid]. K4 has 11 F at 2.77 to 3.30 Å. Al1 and Al2 have 6 F at 1.81 to 1.87 Å [AlF₆ octahedron]. F1, F3, F4 and F7 have 1 Al at 1.81 to 1.86 Å and 5 K (1 at 2.50 to 2.59 and 4 at 2.95 to 3.30 Å). F2 and F5 have 1 Al at 1.86 Å and 5 K at 2.62 to 3.19 Å. F6 has 1 Al at 1.87 Å and 4 K (2 at 2.77 and 2 at 2.84 Å). The shortest K–Al distance is 3.60 Å and K–K 3.65 Å.", "Formation energy: −3.305 eV per atom, from bcc K (space group Im-3m), fcc Al (space group Fm-3m) and F₂ molecules.", "Magnetism: no moments survive from a start with parallel spins.", "Band gap (BEEF-vdW): 6.50 eV, direct, at Γ."]}, "run_times": {"this_calculation": ["The learned potential PET-MAD, first guess at the structure, which DFT may not use (50 atoms): 13 s on 4 vCPUs (Intel Xeon).", "VASP, BEEF-vdW single point, 2 runs (50 atoms): 3.2 min (3×3×3 k-mesh, spin-polarised, light settings) and 7.5 min (32 k-points) on 32 vCPUs.", "The learned potential PET-OMat, finite-difference Hessian to precondition DFT's relaxation (50 atoms): 12 s on 4 vCPUs (Intel Xeon).", "VASP, BEEF-vdW relaxation (50 atoms, 3×3×3 k-mesh, 4 steps): 19 min on 32 vCPUs (AMD EPYC).", "VASP, BEEF-vdW single point with band energies (50 atoms, 3×3×3 k-mesh, bands at 41 k-points): 22 min on 32 vCPUs (AMD EPYC).", "Together these used 28 vCPU-hours."]}}